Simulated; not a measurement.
{"formula": "MgHg2Te3", "space_group": "Cc", "property": "infrared spectrum", "method": {"name": "r²SCAN+rVV10, from the harmonic vibrations at Γ and the Born charges, with the response to a field in r²SCAN", "program": "dft", "known_error": "In our tests of r²SCAN on 200 measured infrared and Raman lines of 41 crystals, half of the frequencies were within 1.6% and nine in ten within 7%, soft ones worst, but no intensity was compared with a measurement."}, "notes": ["By symmetry, the optical modes are 16A′ + 17A″, seen in both Raman and infrared spectra.", "Only a few kinds of bond are examined in naming a mode's motion, so it may also stretch others.", "The lines are at their harmonic, transverse frequencies. Stability away from Γ wasn't calculated. Intensities are areas, averaged over directions and for a mole of the formula as it's written. A relative one has the largest as 100. Brackets give the direction of the field that is absorbed. Only the main shares of the kinetic energy are given.", "The remaining notes are on the crystal's structure and ground state.", "The ground state's two gaps alone don't show whether spin–orbit coupling has inverted the bands.", "Without spin–orbit coupling, a narrow gap in r²SCAN+rVV10 of a compound of Sb, Te, Hg or Tl can be too wide as well as too narrow.", "With spin–orbit coupling a gap in r²SCAN+rVV10 is usually too narrow, unless the bands are inverted, so it needn't be nearer the real one than the gap without."], "caution": "Some of these results are doubtful; see the notes after them.", "values": {"infrared_active_lines": 33, "strongest_line_cm-1": 248, "its_intensity_km_per_mol": 211, "total_intensity_km_per_mol": 1108, "highest_polar_longitudinal_frequency_cm-1": 263, "lines": [{"frequency_cm-1": 17, "symmetry": "A″ (∥ b)", "relative_intensity": 0, "raman_active": true, "kinetic_energy": "Hg 72%, Te 28%"}, {"frequency_cm-1": 19, "symmetry": "A′ (⊥ b)", "relative_intensity": 0, "raman_active": true, "kinetic_energy": "Hg 69%, Te 30%"}, {"frequency_cm-1": 21, "symmetry": "A′ (⊥ b)", "relative_intensity": 0, "raman_active": true, "kinetic_energy": "Hg 74%, Te 25%"}, {"frequency_cm-1": 24, "symmetry": "A″ (∥ b)", "relative_intensity": 0, "raman_active": true, "kinetic_energy": "Hg 77%, Te 23%"}, {"frequency_cm-1": 29, "symmetry": "A″ (∥ b)", "relative_intensity": 0, "raman_active": true, "kinetic_energy": "Hg 67%, Te 30%"}, {"frequency_cm-1": 32, "symmetry": "A′ (⊥ b)", "relative_intensity": 3, "raman_active": true, "kinetic_energy": "Hg 62%, Te 33%"}, {"frequency_cm-1": 36, "symmetry": "A′ (⊥ b)", "relative_intensity": 5, "raman_active": true, "kinetic_energy": "Hg 60%, Te 34%"}, {"frequency_cm-1": 39, "symmetry": "A″ (∥ b)", "relative_intensity": 0, "raman_active": true, "kinetic_energy": "Hg 57%, Te 37%"}, {"frequency_cm-1": 43, "symmetry": "A″ (∥ b)", "relative_intensity": 6, "raman_active": true, "kinetic_energy": "Hg 48%, Te 44%"}, {"frequency_cm-1": 49, "symmetry": "A′ (⊥ b)", "relative_intensity": 5, "raman_active": true, "kinetic_energy": "Te 60%, Hg 28%"}, {"frequency_cm-1": 88, "symmetry": "A″ (∥ b)", "relative_intensity": 11, "raman_active": true, "kinetic_energy": "Hg 64%, Te 33%"}, {"frequency_cm-1": 95, "symmetry": "A′ (⊥ b)", "relative_intensity": 34, "raman_active": true, "kinetic_energy": "Hg 58%, Te 39%", "motion": "stretches Hg–Te"}, {"frequency_cm-1": 97, "symmetry": "A″ (∥ b)", "relative_intensity": 5, "raman_active": true, "kinetic_energy": "Hg 49%, Te 47%", "motion": "stretches Hg–Te"}, {"frequency_cm-1": 101, "symmetry": "A′ (⊥ b)", "relative_intensity": 12, "raman_active": true, "kinetic_energy": "Te 52%, Hg 44%", "motion": "stretches Hg–Te"}, {"frequency_cm-1": 107, "symmetry": "A″ (∥ b)", "relative_intensity": 10, "raman_active": true, "kinetic_energy": "Te 69%, Hg 27%", "motion": "stretches Hg–Te"}, {"frequency_cm-1": 118, "symmetry": "A′ (⊥ b)", "relative_intensity": 61, "raman_active": true, "kinetic_energy": "Te 75%, Hg 25%", "motion": "stretches Hg–Te"}, {"frequency_cm-1": 118, "symmetry": "A″ (∥ b)", "relative_intensity": 34, "raman_active": true, "kinetic_energy": "Te 85%", "motion": "stretches Hg–Te"}, {"frequency_cm-1": 120, "symmetry": "A′ (⊥ b)", "relative_intensity": 5, "raman_active": true, "kinetic_energy": "Te 88%", "motion": "stretches Hg–Te"}, {"frequency_cm-1": 122, "symmetry": "A′ (⊥ b)", "relative_intensity": 18, "raman_active": true, "kinetic_energy": "Te 89%", "motion": "stretches Hg–Te"}, {"frequency_cm-1": 123, "symmetry": "A″ (∥ b)", "relative_intensity": 0, "raman_active": true, "kinetic_energy": "Te 89%", "motion": "stretches Hg–Te"}, {"frequency_cm-1": 125, "symmetry": "A″ (∥ b)", "relative_intensity": 1, "raman_active": true, "kinetic_energy": "Te 82%, Hg 18%", "motion": "stretches Hg–Te"}, {"frequency_cm-1": 125, "symmetry": "A′ (⊥ b)", "relative_intensity": 9, "raman_active": true, "kinetic_energy": "Te 80%, Hg 20%", "motion": "stretches Hg–Te"}, {"frequency_cm-1": 132, "symmetry": "A′ (⊥ b)", "relative_intensity": 9, "raman_active": true, "kinetic_energy": "Te 80%, Hg 19%", "motion": "stretches Hg–Te"}, {"frequency_cm-1": 133, "symmetry": "A″ (∥ b)", "relative_intensity": 3, "raman_active": true, "kinetic_energy": "Te 86%", "motion": "stretches Hg–Te"}, {"frequency_cm-1": 136, "symmetry": "A′ (⊥ b)", "relative_intensity": 0, "raman_active": true, "kinetic_energy": "Te 80%, Hg 20%", "motion": "stretches Hg–Te"}, {"frequency_cm-1": 137, "symmetry": "A″ (∥ b)", "relative_intensity": 6, "raman_active": true, "kinetic_energy": "Te 81%, Hg 19%", "motion": "stretches Hg–Te"}, {"frequency_cm-1": 137, "symmetry": "A″ (∥ b)", "relative_intensity": 0, "raman_active": true, "kinetic_energy": "Te 85%", "motion": "stretches Hg–Te"}, {"frequency_cm-1": 244, "symmetry": "A′ (⊥ b)", "relative_intensity": 1, "raman_active": true, "kinetic_energy": "Mg 86%", "motion": "stretches Mg–Te"}, {"frequency_cm-1": 244, "symmetry": "A″ (∥ b)", "relative_intensity": 0, "raman_active": true, "kinetic_energy": "Mg 87%", "motion": "stretches Mg–Te"}, {"frequency_cm-1": 244, "symmetry": "A′ (⊥ b)", "relative_intensity": 98, "raman_active": true, "kinetic_energy": "Mg 88%", "motion": "stretches Mg–Te"}, {"frequency_cm-1": 248, "symmetry": "A″ (∥ b)", "relative_intensity": 100, "raman_active": true, "kinetic_energy": "Mg 87%", "motion": "stretches Mg–Te"}, {"frequency_cm-1": 253, "symmetry": "A′ (⊥ b)", "relative_intensity": 86, "raman_active": true, "kinetic_energy": "Mg 86%", "motion": "stretches Mg–Te"}, {"frequency_cm-1": 259, "symmetry": "A″ (∥ b)", "relative_intensity": 2, "raman_active": true, "kinetic_energy": "Mg 92%", "motion": "stretches Mg–Te"}]}, "structure": {"cell": {"a": 7.952, "b": 13.764, "c": 7.976, "beta": 109.63}, "sites": [["Mg", "4a", 0, 0.0832, 0], ["Hg", "4a", 0.0017, 0.4171, 1.0021], ["Hg", "4a", 0.0029, 0.2491, 0.504], ["Te", "4a", 0.3723, 0.0841, 0.1258], ["Te", "4a", 0.3799, 0.252, 0.6274], ["Te", "4a", 0.3798, 0.4196, 0.1303]], "relaxed_in": "r²SCAN+rVV10", "starting_structure": "a calculated one from the Open Quantum Materials Database"}, "ground_state": {"method": "r²SCAN+rVV10", "program": "dft", "energy_above_hull_meV_per_atom": 13, "magnetic_order": "none"}, "notes_on_the_results": {"notes": ["The second strongest line, at 244 cm⁻¹, is 98% as strong as the strongest, so a small error could make them change places.", "The Born charges, as means over directions and each element's atoms, are 1.94 for Mg, 2.76 for Hg and −2.49 for Te.", "The lowest vibration at Γ, at 17 cm⁻¹, is too near zero to tell whether the crystal would distort.", "Spin–orbit coupling may invert the bands, and these values, which leave it out, could then be far off."]}, "run_times": {"this_property": ["r²SCAN+rVV10 finite-difference Γ-point phonons with their ground state (12 atoms, 96 k-points): 18 s on one H100 GPU.", "r²SCAN DFPT permittivity and Born charges with their ground state (12 atoms, 96 k-points, further k-points of its own for the field's response): 11 min on 4 vCPUs (Intel Xeon 6975P-C).", "Together these used 44 vCPU-minutes and 18 s of an H100."]}}